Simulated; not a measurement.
{"material": "anatase TiO₂ with 2 W for Ti and 1 Ti vacancy in 16 formula units, in the lowest arrangement found, stress-free", "wanted": "its permittivity, soft modes and gap, as a capacitor's dielectric", "series": ["anatase TiO₂ with n times 2 W for Ti and 1 Ti vacancy, in the lowest arrangement found, stress-free: the share changes", "anatase TiO₂ with 2 M for Ti and 1 Ti vacancy in 16 formula units, in the lowest arrangement found, stress-free: M changes"], "method": "Plane-wave PAW DFT in VASP 6.6.1 (a patched build, r10), at 0 K and without spin, in a neutral periodic cell, Ti₁₃W₂O₃₂. It has a cutoff of 600 eV, mostly the GW potentials, a correction for Pulay stress, and 4 k-points, moved a quarter of a step off Γ. The learned potential PET-MAD relaxed all 23 distinct arrangements of the added and missing atoms. It then searched for distortions from 197 shaken starts, and PBEsol relaxed its lowest minimum. The arrangements had two searches, of which the second and longer favoured symmetric ones, and replaced the first only if PBEsol put it 3 meV per formula unit lower. Each functional relaxed the atoms and the lattice itself, and went on downhill wherever a vibration at Γ was unstable, alone or with a strain, whose stiffness was taken from the learned potential. So only distortions with this cell's period were tried. Force constants are by central differences: along all 138 directions in PBEsol, and along the soft and polar ones (23 in r²SCAN+rVV10 and 22 in the LDA) in the others, with PBEsol's between the rest. Optical permittivities and Born charges are by perturbation theory, which VASP doesn't have for meta-GGAs. So each permittivity that is labelled r²SCAN+rVV10 has that functional's structure and forces, but PBEsol's optical part and Born charges on that structure. For fields of 1 MV/cm, the atoms are relaxed at fixed strain under the field's forces on their zero-field Born charges, with the symmetry that the field leaves. Gaps are on a finer mesh through Γ. A hybrid's is for the r²SCAN+rVV10 structure, as PBEsol's gap there plus the hybrid's change from it on a coarse mesh. The dielectric-dependent hybrid is PBE0 with its share of exact exchange set to 1 over PBEsol's mean optical permittivity there.", "definitions": "Permittivities are relative and at fixed strain, for one domain with classical ions at 0 K, and have no part from moving walls, hopping defects or carriers. a, b and c are the conventional axes of the ideal anatase structure, as this cell deforms them. Where it shears them, values along a, b and c are along the three perpendicular directions that lie nearest to them. A mean is a third of the trace. A numerical range is for every force constant being 0.1 eV/Å² stiffer or softer, and a permittivity is given as over a value where a direction that carries a dipole is too flat to resolve. The permittivity between two fields is the change in electric displacement over the change in field, each applied to the relaxed cell. An axis's soft mode is the lowest transverse vibration that gives at least a tenth of the ions' permittivity along it, or else the one that gives most. Where several give about a tenth, a slight change in the forces can change which that is. A negative frequency is an imaginary one. A polar distortion is one that allows a polarisation which the ions on their ideal sites wouldn't, and may be only a dopant's off-centring. Shifts are from the nearest ideal sites, less the anions' mean shift. Their polarisation has no part from the electrons, and includes that of the atoms that move around a dopant or vacancy, which isn't ferroelectricity. Space groups hold within 0.012 Å, and coordinations are Hoppe's effective ones. A cell's framework is the bonds of the cations on Ti's sites, up to 1.3 times each one's mean length. The cell counts as its phase while it keeps most of the ideal framework's bonds, gains few others, and keeps roughly its shape, so it may be tilted, distorted, or rebuilt around a dopant.", "known_errors": ["Against measurements, where the first method is judged by marks that were set beforehand. In these checks alone, a cell with any polar distortion counts as having a 1/ε of 0, since none of the measured crystals is ferroelectric.", "1/ε of rutile, anatase, SnO₂ and GeO₂ at room temperature, in r²SCAN+rVV10, PBEsol and the LDA: 7 values are off by a mean 27%, 31% and 21%, or with signs −23%, −31% and −19% (mark 20%). That misses.", "1/ε of rutile, titanates and BaZrO₃ under 50 K, in r²SCAN+rVV10, PBEsol and the LDA: 6 values are off by a mean 32%, 49% and 31%, or with signs −27%, −49% and −2.7% (mark 20%). That misses.", "1/ε between undoped oxides or their axes, in r²SCAN+rVV10, PBEsol and the LDA: 20 changes are off by 23%, 24% and 26% of their mean size (mark 50%); the sign is right in 20, 20 and 20 of 20 (mark 80%). That passes. Scored again afterwards, with each polar cell's own permittivity: 20 changes are off by 24%, 26% and 26% of their mean size; the sign is right in 20, 19 and 20 of 20.", "1/ε with doping or alloying, in rutile, perovskites and MgO, where Al in rutile has only a sign, in r²SCAN+rVV10, PBEsol and the LDA: 7 changes are off by 132%, 122% and 136% of their mean size (mark 50%); the sign is right in 8, 5 and 7 of 10 (mark 80%). That misses. Scored again afterwards, with each polar cell's own permittivity: 7 changes are off by 62%, 72% and 63% of their mean size; the sign is right in 8, 6 and 7 of 10.", "SrTiO₃'s permittivity between ±1 MV/cm at room temperature, from a fit that is probably extrapolated, and which of two directions in rutile a field lowers more, in r²SCAN+rVV10, PBEsol and the LDA: 1 value is off by 39%, 54% and 17%, or with signs 39%, 54% and 17% (mark 30%); the sign is right in 1, 1 and 1 of 1 (mark 100%). That misses.", "Undoped oxides' soft modes at room temperature, in r²SCAN+rVV10, PBEsol and the LDA: 11 values are off by a mean 17%, 27% and 15%, or with signs −14%, −27% and −9% (mark 15%). That misses.", "Undoped oxides' lattice constants at room temperature, in r²SCAN+rVV10, PBEsol and the LDA: 12 values are off by a mean 0.2%, 0.3% and 1.2%, or with signs −0.2%, −0.3% and −1.2% (mark 0.5%). That passes.", "Undoped oxides' optical permittivity, which for the first method is PBEsol's on its structure, in r²SCAN+rVV10, PBEsol and the LDA: 7 values are off by a mean 15%, 16% and 15%, or with signs 15%, 16% and 15% (mark 10%). That misses.", "Undoped oxides' gaps, mostly optical ones, in HSE06, the dielectric-dependent hybrid, r²SCAN+rVV10, PBEsol and the LDA: 18 values are off by a mean 8%, 6%, 29%, 42% and 40%, or with signs −2.6%, 3.0%, −29%, −42% and −40% (mark 10%); 11 changes are off by 38%, 20%, 38%, 48% and 43% of their mean size (mark 50%); the sign is right in 10, 11, 10, 9 and 10 of 11 (mark 80%). That passes.", "A ferroelectric cell's permittivity is that of one frozen domain. So a dopant or strain that makes it more polar can lower it here, and yet raise it at room temperature, by bringing the Curie point nearer. No such permittivity has a check against measurements.", "A finer k-mesh moved a soft mode's force constant by up to 0.1 eV/Å² in rutile, anatase and SrTiO₃, which is about 3% of a permittivity of 100, and 30% of one of 1,000. Equivalent axes can differ by as much. Four cases were repeated whole on finer meshes, which moved their gaps by under 1%.", "In the first 63 repeats in Quantum ESPRESSO, with other potentials, PBEsol's 1/ε differed by a median 3%. Soft crystals differed more: KTaO₃'s permittivity was about 330 here and 2,500 there, and BaO's 109 and 75.", "A doped cell is one arrangement, and not an average over them. So the arrangement, and the cell's shape, can decide the sign of a change, and of a trend with the share.", "The learned potential slightly favours polar forms. Of the first 135 cells that were searched again from another seed, two ended lower, by 1 and 4 meV per formula unit. "], "static_permittivity_along_a_b_c": {"r²SCAN+rVV10": [57.0, 57.0, 23.6], "PBEsol": [63.8, 63.8, 24.9], "LDA": [52.5, 52.5, 23.3]}, "mean_static_permittivity": {"r²SCAN+rVV10": 45.8, "PBEsol": 50.9, "LDA": 42.7}, "principal_static_permittivities": {"r²SCAN+rVV10": [23.1, 55.3, 59.1], "PBEsol": [24.4, 61.9, 66.2], "LDA": [23.0, 51.1, 54.1]}, "optical_permittivity_along_a_b_c": {"PBEsol on the r²SCAN+rVV10 structure": [6.52, 6.52, 5.91], "PBEsol": [6.51, 6.51, 5.91], "LDA": [6.59, 6.59, 5.95]}, "along b (the most polarisable axis in PBEsol)": {"static_permittivity's_numerical_range": {"r²SCAN+rVV10": [55.9, 58.1], "PBEsol": [62.4, 65.4], "LDA": [51.6, 53.4]}, "permittivity_between_fields_of_±1_MV_per_cm": {"r²SCAN+rVV10": 56.1, "PBEsol": 62.2, "LDA": 51.9}, "polarisation_gained_in_each_field_uC_per_cm2": {"r²SCAN+rVV10": [4.88, 4.87], "PBEsol": [5.42, 5.42], "LDA": [4.51, 4.5]}, "energy_stored_in_each_field_J_per_cm3": {"r²SCAN+rVV10": [2.43, 2.41], "PBEsol": [2.67, 2.67], "LDA": [2.24, 2.24]}}, "soft_mode_along_a_b_c_per_cm": {"r²SCAN+rVV10": [223, 223, 330], "PBEsol": [210, 210, 319], "LDA": [218, 218, 337]}, "its_share_of_the_ions'_permittivity": {"r²SCAN+rVV10": [0.09, 0.09, 0.49], "PBEsol": [0.09, 0.09, 0.49], "LDA": [0.08, 0.08, 0.5]}, "the_cell's_lowest_and_highest_optical_vibration_per_cm": {"PBEsol": [65, 978]}, "gap_eV": {"r²SCAN+rVV10": 2.31, "PBEsol": 1.92, "LDA": 1.87, "HSE06": 3.43, "dielectric-dependent hybrid": 3.33}, "dielectric-dependent_hybrid's_share_of_exact_exchange": 0.158, "space_group": {"r²SCAN+rVV10": "C2, whose arrangement is itself polar", "PBEsol": "C2, whose arrangement is itself polar", "LDA": "C2, whose arrangement is itself polar"}, "a_b_c_A": {"r²SCAN+rVV10": [3.798, 3.798, 9.426], "PBEsol": [3.796, 3.796, 9.458], "LDA": [3.768, 3.768, 9.353]}, "angles_deg": {"r²SCAN+rVV10": [89.7, 90.3, 90.0], "PBEsol": [89.8, 90.2, 90.0], "LDA": [89.8, 90.2, 90.0]}, "volume_per_formula_unit_A3": {"r²SCAN+rVV10": 33.99, "PBEsol": 34.08, "LDA": 33.19}, "mean_polar_shift_of_Ti_along_a_b_c_A": {"r²SCAN+rVV10": [0.008, 0.008, 0.0], "PBEsol": [0.007, 0.007, 0.0], "LDA": [0.008, 0.008, 0.0]}, "polarisation_of_the_ions'_shifts_by_formal_charges_uC_per_cm2": {"r²SCAN+rVV10": 2.7, "PBEsol": 2.9, "LDA": 2.6}, "what_explains_them_in_r²SCAN+rVV10": {"by_element": {"Ti": {"mean_bond_A": 1.942, "shortest_bond_A": 1.804, "coordination": 5.8, "largest_shift_A": 0.12, "mean_PBEsol_born_charge_along_a_b_c_e": [6.35, 6.35, 5.6]}, "W": {"mean_bond_A": 1.871, "shortest_bond_A": 1.76, "coordination": 5.1, "largest_shift_A": 0.23, "mean_PBEsol_born_charge_along_a_b_c_e": [7.82, 7.82, 6.16]}, "O": {"largest_shift_A": 0.35, "mean_PBEsol_born_charge_along_a_b_c_e": [-3.07, -3.07, -2.66]}}, "framework's_bonds": {"ideal": 90, "lost": 0, "new": 0}, "valence_edge": {"over_the_mean_potential_at_the_oxygen_cores_eV": 122.56, "elements'_shares": {"O": 0.97}}, "conduction_edge": {"over_the_mean_potential_at_the_oxygen_cores_eV": 124.87, "elements'_shares": {"Ti": 0.81, "W": 0.14, "O": 0.05}}}, "changes": {"from": "anatase TiO₂, stress-free", "1000 over the mean static permittivity": {"r²SCAN+rVV10": 0.8, "PBEsol": 0.4, "LDA": 1.0, "methods_agree_on_the_sign": "too close to tell"}, "the permittivity between fields of ±1 MV/cm along the most polarisable axis": {"r²SCAN+rVV10": -1.2, "PBEsol": -0.4, "LDA": -1.2, "methods_agree_on_the_sign": "too close to tell"}, "the gap, in eV": {"r²SCAN+rVV10": -0.24, "PBEsol": -0.22, "LDA": -0.24, "HSE06": -0.26, "dielectric-dependent hybrid": -0.17, "methods_agree_on_the_sign": "yes"}}, "r²SCAN+rVV10_structure": {"cell_A": [[7.596, 0.002, -0.018], [0.002, 7.596, 0.018], [-0.023, 0.023, 9.426]], "fractional_positions": {"Ti": "0.0074 0.0074 0.0000; 0.9881 0.2498 0.2588; 0.2498 0.9881 0.7412; 0.0045 0.5008 0.0061; 0.2489 0.7625 0.5006; 0.9973 0.7544 0.2480; 0.5008 0.0045 0.9939; 0.7625 0.2489 0.4994; 0.7544 0.9973 0.7520; 0.5030 0.5030 0.0000; 0.7517 0.7517 0.5000; 0.4971 0.7514 0.2534; 0.7514 0.4971 0.7466", "W": "0.2486 0.4779 0.7341; 0.4779 0.2486 0.2659", "O": "0.9956 0.0025 0.2099; 0.2513 0.2465 0.7451; 0.9922 0.2498 0.4518; 0.2534 0.9967 0.9669; 0.2498 0.9922 0.5482; 0.9967 0.2534 0.0331; 0.2465 0.2513 0.2549; 0.0025 0.9956 0.7901; 0.9992 0.5012 0.2082; 0.2544 0.7441 0.7183; 0.9992 0.7473 0.4599; 0.2529 0.5082 0.9584; 0.2501 0.5014 0.5458; 0.9991 0.7521 0.0422; 0.2495 0.7552 0.2899; 0.0060 0.5012 0.7835; 0.5012 0.0060 0.2165; 0.7552 0.2495 0.7101; 0.5014 0.2501 0.4542; 0.7521 0.9991 0.9578; 0.7473 0.9992 0.5401; 0.5082 0.2529 0.0416; 0.7441 0.2544 0.2817; 0.5012 0.9992 0.7918; 0.4976 0.4969 0.2131; 0.7506 0.7485 0.7093; 0.4997 0.7469 0.4597; 0.7514 0.5057 0.9533; 0.7469 0.4997 0.5403; 0.5057 0.7514 0.0467; 0.7485 0.7506 0.2907; 0.4969 0.4976 0.7869"}}, "run_times": ["a search with the learned potential PET-MAD (47 atoms): 272 s on 16 vCPUs (Intel Xeon).", "a search with the learned potential PET-MAD (47 atoms): 473 s on 32 vCPUs (AMD EPYC).", "PBEsol relaxation in VASP, 2 runs (47 atoms): 336 to 451 s each on 32 vCPUs (AMD EPYC).", "PBEsol forces on displaced atoms in VASP, 6 runs (47 atoms): 1,433 to 3,674 s each on 32 vCPUs (AMD EPYC, Intel Xeon).", "r²SCAN+rVV10 relaxation in VASP (47 atoms): 1,522 s on 32 vCPUs (AMD EPYC).", "PBEsol permittivity and Born charges by perturbation theory in VASP, 2 runs (47 atoms): 1,206 to 1,895 s each on 32 vCPUs (AMD EPYC).", "r²SCAN+rVV10 forces on displaced atoms in VASP, 4 runs (47 atoms): 1,022 to 1,369 s each on 32 vCPUs (AMD EPYC, Intel Xeon).", "r²SCAN+rVV10 relaxation under constant forces in VASP, 2 runs (47 atoms): 1,046 to 1,194 s each on 32 vCPUs (AMD EPYC, Intel Xeon).", "r²SCAN+rVV10 levels on a fine mesh in VASP (47 atoms): 1,439 s on 32 vCPUs (AMD EPYC).", "PBEsol relaxation under constant forces in VASP, 2 runs (47 atoms): 308 to 313 s each on 32 vCPUs (AMD EPYC).", "PBEsol levels on a fine mesh in VASP, 2 runs (47 atoms): 790 to 832 s each on 32 vCPUs (AMD EPYC, Intel Xeon).", "LDA relaxation in VASP (47 atoms): 519 s on 32 vCPUs (AMD EPYC).", "LDA forces on displaced atoms in VASP, 2 runs (47 atoms): 270 to 1,943 s each on 32 vCPUs (AMD EPYC).", "LDA permittivity and Born charges by perturbation theory in VASP (47 atoms): 2,100 s on 32 vCPUs (Intel Xeon).", "LDA relaxation under constant forces in VASP, 2 runs (47 atoms): 157 to 323 s each on 32 vCPUs (AMD EPYC, Intel Xeon).", "LDA levels on a fine mesh in VASP (47 atoms): 1,385 s on 32 vCPUs (AMD EPYC).", "HSE06 single point in VASP (47 atoms): 1,804 s on 32 vCPUs (AMD EPYC).", "dielectric-dependent hybrid single point in VASP (47 atoms): 1,381 s on 32 vCPUs (AMD EPYC)."]}